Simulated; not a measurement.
{"formula": "Co2OF3", "space_group": "Cmcm", "property": "electric field gradients and quadrupole couplings", "method": {"name": "r²SCAN+U (U = 2.3 eV on Co)", "program": "dft", "known_error": "In our tests on 74 crystals, none a known magnet or with a U, 83 quadrupole couplings lay typically 10% from the measured ones, but small ones can be far off, and in four salts with nearly degenerate d orbitals Fe's Mössbauer splittings were mostly 1.6 to 3 times too large."}, "notes": ["The gradients are for atoms at rest. Vzz is the tensor's principal value of largest size. A coupling is the size of eQVzz/h, for the isotope's tabulated quadrupole moment Q (Stone, IAEA, INDC(NDS)-0833, 2021). A site's number counts its element's sites in the structure's order.", "The gradients are those of the magnetic state, whose order, uneven filling of the orbitals or slight distortion can give a site a gradient or an asymmetry that the structure's symmetry forbids. Where it makes a site's atoms differ, the largest is given. An NQR line leaves out the hyperfine field of that order, which would split it.", "The remaining notes are on the crystal's structure and ground state.", "In our tests on five chlorides and bromides, the gap in r²SCAN with a U was up to 1.5 eV too narrow. We have tested no fluoride, whose gap may be several eV too narrow.", "r²SCAN+U can choose the wrong magnetic order, or give one to a crystal that really has none."], "caution": "The crystal's structure or ground state is in some doubt; see the notes after the results.", "values": {"sites": {"Co1": {"Vzz_1e21_V_per_m2": -10.6, "asymmetry": 0.76, "Vzz_axis": "at 50° to its shortest bond (to O)", "isotope": "59Co", "quadrupole_coupling_size_MHz": 107, "highest_NQR_line_MHz": 21.6}, "Co2": {"Vzz_1e21_V_per_m2": -9.78, "asymmetry": 0.73, "Vzz_axis": "along c", "isotope": "59Co", "quadrupole_coupling_size_MHz": 99.3, "highest_NQR_line_MHz": 20.1}, "Co3": {"Vzz_1e21_V_per_m2": 5.26, "asymmetry": 0.19, "Vzz_axis": "along b (towards a neighbouring O)", "isotope": "59Co", "quadrupole_coupling_size_MHz": 53.4, "highest_NQR_line_MHz": 11.4}, "O": {"Vzz_1e21_V_per_m2": -3.76, "asymmetry": 0.65, "isotope": "17O", "quadrupole_coupling_size_MHz": 2.33, "highest_NQR_line_MHz": 0.653}, "F1": {"Vzz_1e21_V_per_m2": -8.42, "asymmetry": 0.35}, "F2": {"Vzz_1e21_V_per_m2": -7.64, "asymmetry": 0.72}, "F3": {"Vzz_1e21_V_per_m2": -8.19, "asymmetry": 0.34}}}, "structure": {"cell": {"a": 6.737, "b": 6.333, "c": 12.459}, "sites": [["Co", "4a", 0, 0, 0], ["Co", "4c", 0, -0.0007, 0.25], ["Co", "8f", 0, 0.4639, 0.1247], ["O", "8f", 0, 0.1899, 0.1241], ["F", "8e", 0.3061, 0, 0], ["F", "8f", 0, 0.2229, 0.6265], ["F", "8g", 0.1936, 0.4915, 0.25]], "relaxed_in": "r²SCAN+U (U = 2.3 eV on Co)", "starting_structure": "a calculated one from the Materials Project"}, "ground_state": {"method": "r²SCAN+U", "program": "dft", "energy_above_hull_meV_per_atom": 62, "magnetic_order": "ferrimagnetic", "kind_of_order_is_decided_in_this_method": false}, "notes_on_the_results": {"notes": ["By Löwdin's projections, Co1's d orbitals hold 7.18 electrons, and dxy + dx²−y² − (dxz + dyz)/2 − dz² is −0.36, with z along the axis of Vzz; Co2's d orbitals hold 7.17 electrons, and dxy + dx²−y² − (dxz + dyz)/2 − dz² is −0.25, with z along the axis of Vzz; Co3's d orbitals hold 6.93 electrons, and dxy + dx²−y² − (dxz + dyz)/2 − dz² is +0.54, with z along the axis of Vzz. These counts move charge from anions to cations, so they compare only between sites with like neighbours, and to about 0.03 electron. A positive imbalance makes Vzz more positive, but uneven p orbitals, which aren't counted, often outweigh it.", "The remaining notes are on the crystal's structure and ground state.", "The electrons with a U may settle in several states, and this is the lowest that a search found in this cell."]}, "run_times": {"this_property": ["r²SCAN+U single point with electric field gradients (24 atoms, 144 k-points, spin-polarised): 91 s on 16 vCPUs (AMD EPYC).", "r²SCAN+U single point (24 atoms, 144 k-points, spin-polarised): 92 s on 16 vCPUs (AMD EPYC).", "Together these used 49 vCPU-minutes."]}}